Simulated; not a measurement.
{"formula": "C15H10F2N2O5", "space_group": "Pc", "property": "Bader charges", "method": {"name": "r²SCAN+rVV10, with Bader's analysis of the density", "program": "our DFT code", "known_error": "In our tests on over 100 crystals, our DFT code's and VASP's mean charges of an element differed by 0.01 e in the median, and by about 0.3 e at most, in perchlorates, where our DFT code's match a calculation with all the electrons."}, "notes": ["Sites are numbered by element in the order of the structure's list, and are given only where an element's atoms differ by 0.05 e or more.", "A Bader charge is not an oxidation state: in a salt it's usually smaller, and in an alloy it also counts how the atoms share the space.", "Our own script averages the atoms' charges, and gives any maximum of the density on a bond between two like atoms of a non-metal or metalloid to those atoms.", "The remaining notes are on the crystal's structure and ground state.", "In a crystal of molecules, the gap in r²SCAN+rVV10 was typically 35 to 45% narrower than by G₀W₀ in our tests."], "structure": {"cell": {"a": 4.892, "b": 14.072, "c": 9.394, "beta": 96.05}, "sites": [["C", "2a", 0, 0.0153, 0], ["C", "2a", 0.0314, 0.284, 0.5801], ["C", "2a", 0.0557, 0.1856, 0.979], ["C", "2a", 0.122, 0.0929, 0.9404], ["C", "2a", 0.3484, 0.2199, 0.4375], ["C", "2a", 0.6041, 0.4308, 0.8049], ["C", "2a", 0.6797, 0.4766, 0.2762], ["C", "2a", 0.7176, 0.3553, 0.7376], ["C", "2a", 0.7642, 0.2947, 0.1214], ["C", "2a", 0.7455, 0.1208, 0.1351], ["C", "2a", 0.812, 0.029, 0.0979], ["C", "2a", 0.8698, 0.4593, 0.1786], ["C", "2a", 0.8669, 0.2, 0.078], ["C", "2a", 0.9156, 0.37, 0.6426], ["C", "2a", 0.9882, 0.4635, 0.6149], ["H", "2a", 0.0567, 0.0556, 0.4704], ["H", "2a", 0.1446, 0.3558, 0.1201], ["H", "2a", 0.1988, 0.1845, 0.3609], ["H", "2a", 0.422, 0.1714, 0.5234], ["H", "2a", 0.4555, 0.418, 0.8804], ["H", "2a", 0.5174, 0.2465, 0.383], ["H", "2a", 0.5908, 0.4178, 0.3292], ["H", "2a", 0.5947, 0.1326, 0.2096], ["H", "2a", 0.6584, 0.2828, 0.7577], ["H", "2a", 0.7195, 0.0314, 0.6457], ["O", "2a", 0.2272, 0.3028, 0.495], ["O", "2a", 0.3437, 0.0094, 0.3019], ["O", "2a", 0.4596, 0.1386, 0.7995], ["O", "2a", 0.5216, 0.3024, 0.1435], ["O", "2a", 0.9554, 0.2039, 0.6039], ["N", "2a", 0.321, 0.0735, 0.84], ["N", "2a", 0.9468, 0.3671, 0.1403], ["F", "2a", 0.1585, 0.2603, 0.9171], ["F", "2a", 0.1737, 0.484, 0.5242]], "relaxed_in": "r²SCAN+rVV10", "starting_structure": "a measured one from the Crystallography Open Database"}, "values": {"mean_charges_e": {"C": 0.37, "H": 0.13, "O": -0.92, "N": -0.48, "F": -0.68}, "charges_of_unlike_sites_e": {"C1": 0.02, "C2": 1.65, "C3": 0.62, "C4": 0.29, "C5": 0.42, "C6": 0.0, "C7": 0.01, "C8": -0.01, "C9": 1.54, "C10": -0.02, "C11": 0.02, "C12": 0.44, "C13": 0.02, "C14": 0.02, "C15": 0.54, "H1": 0.14, "H2": 0.51, "H3": 0.04, "H4": 0.08, "H5": 0.08, "H6": 0.06, "H7": 0.1, "H8": 0.11, "H9": 0.11, "H10": 0.12, "O1": -1.14, "O2": -0.5, "O3": -0.48, "O4": -1.23, "O5": -1.22, "N1": 0.37, "N2": -1.32}, "mean_basin_volumes_Å3": {"C": 9.2, "H": 5.6, "O": 15.4, "N": 10.4, "F": 14.1}}, "ground_state": {"method": "r²SCAN+rVV10", "program": "our DFT code", "energy_above_hull_meV_per_atom": 368, "magnetic_order": "none"}, "notes_on_the_results": {"notes": ["The remaining notes are on the crystal's structure and ground state.", "Its volume ends 7% smaller and its cell's c ends 7% shorter than in the measured structure from which it began. The calculation leaves out thermal and zero-point expansion."]}, "run_times": {"this_property": ["Our DFT code, r²SCAN+rVV10 single point with Bader charges (68 atoms, 64 k-points): 66 s on 16 vCPUs (Intel Xeon)."]}}